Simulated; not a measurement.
{"formula": "C14H12ClN3OS", "space_group": "P-1", "property": "spin–orbit splittings at the band edges", "method": {"name": "r²SCAN with spin–orbit coupling", "program": "dft", "known_error": "In our tests on 11 semiconductors with no atom heavier than tellurium, r²SCAN's split-off energies were typically 5% under the measured ones (in Carrier and Wei, arXiv:cond-mat/0403409), while its gaps are usually too narrow, and its spin splittings have had only one test against measurement (Sakano et al., arXiv:1205.3005)."}, "notes": ["The bands, and so the gap, were made self-consistent with spin–orbit coupling, with no atom moved.", "The crystal has an inversion, which with time reversal keeps every level twofold, so no band's spins are split.", "Coordinates of k are in the reciprocal axes of the conventional cell.", "The remaining notes are on the crystal's structure and ground state.", "In a crystal of molecules, the gap in r²SCAN+rVV10 was typically 35 to 45% narrower than by G₀W₀ in our tests."], "structure": {"cell": {"a": 8.138, "b": 8.899, "c": 9.889, "alpha": 80.49, "beta": 65.38, "gamma": 85.59}, "sites": [["C", "2i", 0, 0.3399, 0.176], ["C", "2i", 0.0053, 0.7116, 0.9465], ["C", "2i", 0.0951, 0.7426, 0.6821], ["C", "2i", 0.1015, 0.8419, 0.9256], ["C", "2i", 0.1393, 0.7568, 0.4134], ["C", "2i", 0.1879, 0.92, 0.7809], ["C", "2i", 0.2727, 0.9988, 0.2473], ["C", "2i", 0.2851, 0.0653, 0.7531], ["C", "2i", 0.3036, 0.1981, 0.3914], ["C", "2i", 0.3458, 0.1434, 0.2562], ["C", "2i", 0.3729, 0.3351, 0.3928], ["C", "2i", 0.461, 0.2271, 0.1213], ["C", "2i", 0.4651, 0.638, 0.8785], ["C", "2i", 0.4885, 0.4153, 0.2573], ["H", "2i", 0.0662, 0.3496, 0.9416], ["H", "2i", 0.0337, 0.5841, 0.5814], ["H", "2i", 0.0766, 0.4391, 0.164], ["H", "2i", 0.1126, 0.8816, 0.0192], ["H", "2i", 0.1971, 0.1618, 0.7418], ["H", "2i", 0.2122, 0.1375, 0.4978], ["H", "2i", 0.2338, 0.9254, 0.4716], ["H", "2i", 0.3184, 0.075, 0.8473], ["H", "2i", 0.3369, 0.3794, 0.4972], ["H", "2i", 0.3715, 0.5758, 0.9827], ["H", "2i", 0.4075, 0.0732, 0.6488], ["H", "2i", 0.497, 0.1834, 0.0166], ["O", "2i", 0.2677, 0.9734, 0.1321], ["N", "2i", 0.094, 0.6879, 0.5575], ["N", "2i", 0.1852, 0.8696, 0.661], ["N", "2i", 0.2148, 0.8973, 0.3813], ["S", "2i", 0.0961, 0.6675, 0.2955], ["Cl", "2i", 0.4243, 0.413, 0.7421]], "relaxed_in": "r²SCAN+rVV10", "starting_structure": "a measured one from the Crystallography Open Database"}, "values": {"r²SCAN_gap_without_the_coupling_eV": 2.47, "r²SCAN_gap_with_the_coupling_eV": 2.47, "valence_top_at": "Γ", "conduction_bottom_at": "near k = (−0.28, 0.3, 0.4)", "valence_spin_splitting_meV": 0, "valence_spin_splitting_coefficient_α_eV_Å": 0, "conduction_spin_splitting_meV": 0, "conduction_spin_splitting_coefficient_α_eV_Å": 0}, "ground_state": {"method": "r²SCAN+rVV10", "program": "dft", "energy_above_hull_meV_per_atom": 232, "magnetic_order": "none"}, "notes_on_the_results": {"notes": ["Without the coupling, neither edge is a threefold level that lies clear of the other bands, so no split-off energy is given."]}, "run_times": {"this_property": ["r²SCAN single point, 2 runs (64 atoms): 9 s (18 k-points) and 38 s (72 k-points) on 16 vCPUs (Intel Xeon).", "r²SCAN single point with band energies, 3 runs (64 atoms, 18 k-points): from 32 s (bands at 45 k-points) to 44 s (bands at 97 k-points) on 16 vCPUs (Intel Xeon), summing to 2.0 min.", "r²SCAN+SOC single point with band energies (64 atoms, 18 k-points, with a search for the band edges over many further k-points): 38 s on 16 vCPUs (Intel Xeon).", "Together these used 54 vCPU-minutes."]}}